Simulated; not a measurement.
{"formula": "CuPSe3", "space_group": "P4_2/mnm", "property": "spin–orbit splittings at the band edges", "method": {"name": "r²SCAN with spin–orbit coupling", "program": "dft", "known_error": "In our tests on 11 semiconductors with no atom heavier than tellurium, r²SCAN's split-off energies were typically 5% under the measured ones (in Carrier and Wei, arXiv:cond-mat/0403409), while its gaps are usually too narrow, and its spin splittings have had only one test against measurement (Sakano et al., arXiv:1205.3005)."}, "notes": ["The bands, and so the gap, were made self-consistent with spin–orbit coupling, with no atom moved.", "The crystal has an inversion, which with time reversal keeps every level twofold, so no band's spins are split.", "Coordinates of k are in the reciprocal axes of the conventional cell.", "The remaining notes are on the crystal's structure and ground state.", "r²SCAN puts Cu's and Ag's filled d levels too high, so such a compound's gap is typically 0.6 to 1.1 eV too narrow, and can close."], "values": {"r²SCAN_gap_without_the_coupling_eV": 0.79, "r²SCAN_gap_with_the_coupling_eV": 0.8, "valence_top_at": "near k = (0.38, 0.38, 0)", "conduction_bottom_at": "near k = (0, 0, 0.25)", "valence_spin_splitting_meV": 0, "valence_spin_splitting_coefficient_α_eV_Å": 0, "conduction_spin_splitting_meV": 0, "conduction_spin_splitting_coefficient_α_eV_Å": 0}, "structure": {"cell": {"a": 5.568, "c": 15.898}, "sites": [["Cu", "4d", 0, 0.5, 0.25], ["P", "4e", 0, 0, 0.096], ["Se", "4f", 0.2159, 0.2159, 0], ["Se", "8j", 0.2564, 0.2564, 0.3359]], "relaxed_in": "r²SCAN", "starting_structure": "a guess, made by putting other elements into another crystal's structure, and relaxing or resizing it with learned potentials"}, "ground_state": {"method": "r²SCAN", "program": "dft", "energy_above_hull_meV_per_atom": 8, "magnetic_order": "none"}, "notes_on_the_results": {"notes": ["Without the coupling, neither edge is a threefold level that lies clear of the other bands, so no split-off energy is given."]}, "run_times": {"this_property": ["r²SCAN+SOC single point with band energies (20 atoms, 32 k-points, with a search for the band edges over many further k-points): 25 s on 16 vCPUs (AMD EPYC)."]}}